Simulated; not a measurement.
{"material": "amorphous Zn₀.₉Hf₀.₁O₀.₆₇N₀.₂₉ on Si", "family": "amorphous insulators on silicon, germanium and other cubic channels", "design": {"channel": "Si", "host": "Zn", "guest": "Hf", "share": 0.1, "nitrogen": 0.3}, "what": "one cell of amorphous Zn₀.₉Hf₀.₁O₀.₆₇N₀.₂₉", "formula": "Hf7Zn63N20O47", "method": "Quenched from the melt with the learned potential PET-MAD, which also gave the vibrations, and relaxed with its cell in r²SCAN (our DFT code). The gap with vibrations is from one snapshot, so its difference from the gap at rest is noisy. A gap is at Γ. It passes over one filled level for every 20 anions, and up to as many empty ones that are spread over fewer than ten atoms. The optical permittivity is from r²SCAN in VASP.", "check_against_measurements": {"summary": "This method failed its check, against internal photoemission from one group on 12 channels and photoemission from seven groups on silicon. Between channels, a change in the insulator's conduction edge over the channel's valence edge was 0.68 eV off (root mean square), where 0.5 was allowed and predicting no change gives 0.70. A change of insulator was 0.69 eV off for electrons, against 0.64, and 0.87 for holes, against 0.92. Without silica, both were about twice as far off as predicting no change. Against internal photoemission, the conduction edges of insulators other than silica lay 0.5 eV too low on silicon, on average, and 0.5 eV too high on germanium. Barriers for holes were 0.7 eV too high on average, and Al₂O₃'s and HfO₂'s on silicon 0.9 to 2.3 eV too high. Nine of the alloy channels weren't compared, SiGe among them. The channel's gap, which the barrier for electrons subtracts, is unchecked, as are the density, the permittivity and the bonds.", "properties": {}}, "caveats": ["By our own rule, a cell is partly crystallised if its cations' strongest Bragg peak is over half a perfect crystal's. Glassy ones have 0.15 to 0.4 of it, and some lie between.", "The hybrid's gaps of these glasses can miss those of real films by about 2 eV either way. Silica's is 9.9 eV against a measured 8.9 (Afanas'ev and Stesmans, 2000)."], "quench_ps": 15.3, "partly_crystallised": false, "density_g_cm3": 5.627, "optical_permittivity_zz": 4.676, "gap_ev": {"r2scan": 1.11, "hse06": 2.077, "dielectric_dependent_pbe0": 2.502, "dielectric_dependent_pbe0_with_vibrations": 2.495}, "cations": {"Hf": {"anions_around": 5.429, "median_bond_angstrom": 2.084}, "Zn": {"anions_around": 3.476, "median_bond_angstrom": 1.965}}, "largest_force_left_ev_angstrom": 0.039, "structure_from_learned_potential": {"lattice_angstrom": [[12.379, 0.0, 0.0], [0.0, 12.379, 0.0], [0.0, 0.0, 12.379]], "sites_fractional": [["Zn", 0.4292, 0.7292, 0.6452], ["O", 0.3638, 0.4426, 0.0875], ["Zn", 0.7719, 0.1295, 0.1192], ["O", 0.25, 0.7775, 0.1526], ["N", 0.1617, 0.8433, 0.3751], ["Zn", 0.8196, 0.0726, 0.8739], ["O", 0.8371, 0.9177, 0.9112], ["Zn", 0.2185, 0.5848, 0.6358], ["Zn", 0.4502, 0.972, 0.596], ["O", 0.1283, 0.3291, 0.3812], ["N", 0.2583, 0.3164, 0.8897], ["Zn", 0.2946, 0.8483, 0.4603], ["Zn", 0.1747, 0.1854, 0.8799], ["Zn", 0.7346, 0.7159, 0.2901], ["N", 0.8241, 0.1929, 0.9795], ["O", 0.225, 0.5677, 0.3423], ["Zn", 0.3662, 0.5688, 0.4232], ["Zn", 0.2994, 0.4977, 0.221], ["N", 0.7813, 0.1721, 0.2693], ["Zn", 0.4398, 0.4527, 0.5945], ["N", 0.4312, 0.8335, 0.5318], ["O", 0.0117, 0.8877, 0.79], ["Zn", 0.6927, 0.8852, 0.8246], ["O", 0.2678, 0.8804, 0.8735], ["Zn", 0.3813, 0.1342, 0.4248], ["N", 0.1102, 0.0769, 0.9714], ["O", 0.899, 0.6464, 0.8285], ["N", 0.5709, 0.3688, 0.2323], ["O", 0.3684, 0.5953, 0.5781], ["Zn", 0.8198, 0.7994, 0.6164], ["Zn", 0.2834, 0.6839, 0.8372], ["Zn", 0.4843, 0.7987, 0.925], ["O", 0.1691, 0.4078, 0.159], ["Hf", 0.2112, 0.0775, 0.5994], ["O", 0.1429, 0.9228, 0.6046], ["O", 0.7176, 0.5048, 0.4036], ["Zn", 0.6136, 0.6781, 0.0556], ["Zn", 0.5815, 0.1166, 0.7474], ["Zn", 0.2142, 0.9853, 0.3059], ["Zn", 0.5432, 0.6019, 0.8178], ["O", 0.443, 0.9409, 0.9887], ["Zn", 0.2537, 0.8584, 0.7137], ["Zn", 0.5521, 0.0512, 0.9785], ["Zn", 0.6865, 0.6221, 0.4978], ["Zn", 0.9363, 0.5065, 0.8866], ["O", 0.0753, 0.6384, 0.1709], ["Zn", 0.1162, 0.2706, 0.2143], ["Zn", 0.871, 0.4997, 0.3689], ["Zn", 0.6504, 0.2454, 0.2669], ["O", 0.4568, 0.1292, 0.8696], ["Zn", 0.6861, 0.2362, 0.9235], ["N", 0.9782, 0.5218, 0.4814], ["Zn", 0.1316, 0.9286, 0.9234], ["Zn", 0.7961, 0.0546, 0.3794], ["Hf", 0.3732, 0.8739, 0.1256], ["Zn", 0.9393, 0.7079, 0.1819], ["Hf", 0.9378, 0.7866, 0.9027], ["O", 0.8666, 0.7598, 0.0572], ["O", 0.649, 0.0233, 0.1002], ["O", 0.9856, 0.2474, 0.1266], ["Zn", 0.7844, 0.0453, 0.6347], ["Zn", 0.2546, 0.3781, 0.7463], ["O", 0.7459, 0.6636, 0.6255], ["O", 0.5171, 0.1728, 0.3641], ["O", 0.6934, 0.828, 0.1938], ["N", 0.1948, 0.7138, 0.7093], ["Zn", 0.1785, 0.0756, 0.1088], ["Zn", 0.4861, 0.3191, 0.3823], ["Zn", 0.3612, 0.0047, 0.8565], ["Hf", 0.5816, 0.5097, 0.3148], ["O", 0.6428, 0.9677, 0.3905], ["O", 0.5551, 0.5518, 0.9734], ["Zn", 0.5071, 0.3818, 0.0928], ["Zn", 0.0105, 0.4589, 0.6214], ["O", 0.4347, 0.5855, 0.274], ["Zn", 0.0932, 0.1793, 0.3984], ["O", 0.0675, 0.0815, 0.5083], ["Zn", 0.9756, 0.0359, 0.2374], ["Zn", 0.421, 0.2259, 0.6274], ["Zn", 0.1728, 0.7179, 0.2806], ["Zn", 0.7966, 0.5592, 0.7264], ["O", 0.8834, 0.0002, 0.1167], ["N", 0.1131, 0.1098, 0.2561], ["O", 0.5601, 0.321, 0.9566], ["O", 0.8805, 0.6831, 0.3218], ["Zn", 0.4955, 0.7204, 0.2323], ["Zn", 0.17, 0.6915, 0.0466], ["Hf", 0.21, 0.4354, 0.9971], ["Zn", 0.6661, 0.4529, 0.9347], ["O", 0.9242, 0.9645, 0.3649], ["O", 0.1363, 0.1348, 0.733], ["O", 0.2929, 0.0129, 0.4482], ["Zn", 0.0172, 0.0362, 0.7448], ["Zn", 0.8748, 0.2899, 0.2411], ["Zn", 0.1038, 0.4863, 0.4], ["O", 0.6869, 0.2573, 0.763], ["Hf", 0.764, 0.89, 0.0654], ["O", 0.8107, 0.455, 0.9879], ["Zn", 0.5833, 0.3687, 0.7394], ["N", 0.4818, 0.4531, 0.4467], ["O", 0.0727, 0.7929, 0.9802], ["Zn", 0.0611, 0.7804, 0.6709], ["Zn", 0.6043, 0.9576, 0.2405], ["O", 0.7379, 0.9078, 0.6818], ["O", 0.3259, 0.0, 0.6957], ["N", 0.4628, 0.7302, 0.0746], ["N", 0.4302, 0.3565, 0.7165], ["O", 0.7632, 0.1263, 0.5136], ["Zn", 0.6108, 0.1004, 0.4827], ["N", 0.1677, 0.4383, 0.6335], ["Zn", 0.8413, 0.2782, 0.7347], ["O", 0.3, 0.0114, 0.1734], ["O", 0.8832, 0.1221, 0.7365], ["Zn", 0.4158, 0.2811, 0.8743], ["Zn", 0.9552, 0.6727, 0.4699], ["N", 0.2504, 0.5887, 0.9574], ["N", 0.2936, 0.2125, 0.5342], ["N", 0.8965, 0.4409, 0.2266], ["Zn", 0.5472, 0.8456, 0.4287], ["Zn", 0.2091, 0.3374, 0.524], ["Zn", 0.0287, 0.4872, 0.1596], ["N", 0.4443, 0.7135, 0.7982], ["O", 0.6551, 0.8107, 0.9555], ["O", 0.8987, 0.426, 0.7341], ["O", 0.6603, 0.0433, 0.8592], ["O", 0.4662, 0.8737, 0.2609], ["O", 0.6567, 0.5023, 0.779], ["O", 0.6055, 0.6996, 0.383], ["N", 0.9579, 0.7999, 0.553], ["Zn", 0.3973, 0.5968, 0.0255], ["O", 0.0407, 0.441, 0.9804], ["Zn", 0.9703, 0.1184, 0.0261], ["Zn", 0.9093, 0.3298, 0.0158], ["Hf", 0.0419, 0.9162, 0.4672], ["N", 0.5203, 0.107, 0.6086], ["Zn", 0.7839, 0.5006, 0.1409], ["O", 0.6705, 0.5954, 0.1838]]}, "structure_after_r2scan": {"lattice_angstrom": [[12.335, -0.307, -0.158], [-0.307, 12.257, -0.034], [-0.158, -0.034, 12.503]], "sites_fractional": [["Zn", 0.4246, 0.7361, 0.6458], ["O", 0.3623, 0.4423, 0.0868], ["Zn", 0.7737, 0.1312, 0.1208], ["O", 0.2514, 0.7788, 0.1537], ["N", 0.1548, 0.8427, 0.372], ["Zn", 0.8131, 0.0723, 0.8755], ["O", 0.8375, 0.9168, 0.9106], ["Zn", 0.2091, 0.583, 0.6347], ["Zn", 0.4508, 0.9735, 0.5894], ["O", 0.1314, 0.3306, 0.3781], ["N", 0.2626, 0.3177, 0.8903], ["Zn", 0.2894, 0.8479, 0.4592], ["Zn", 0.1762, 0.1836, 0.8814], ["Zn", 0.7461, 0.7344, 0.309], ["N", 0.8227, 0.1918, 0.981], ["O", 0.2301, 0.5701, 0.3423], ["Zn", 0.3793, 0.578, 0.4255], ["Zn", 0.3006, 0.4986, 0.2213], ["N", 0.7731, 0.1719, 0.2706], ["Zn", 0.4365, 0.464, 0.6072], ["N", 0.4302, 0.831, 0.5257], ["O", 0.0088, 0.8872, 0.7899], ["Zn", 0.6909, 0.876, 0.8213], ["O", 0.2624, 0.8842, 0.8671], ["Zn", 0.3857, 0.1419, 0.4302], ["N", 0.1082, 0.0772, 0.9733], ["O", 0.896, 0.6421, 0.8267], ["N", 0.5641, 0.37, 0.2401], ["O", 0.3587, 0.5957, 0.5772], ["Zn", 0.8039, 0.7824, 0.604], ["Zn", 0.275, 0.6836, 0.8349], ["Zn", 0.4802, 0.7986, 0.9286], ["O", 0.1686, 0.4102, 0.1562], ["Hf", 0.2123, 0.0766, 0.6001], ["O", 0.1446, 0.9178, 0.598], ["O", 0.7218, 0.505, 0.3933], ["Zn", 0.6114, 0.6806, 0.0568], ["Zn", 0.5817, 0.1167, 0.7496], ["Zn", 0.2175, 0.9856, 0.305], ["Zn", 0.5374, 0.6063, 0.8138], ["O", 0.4395, 0.9416, 0.9885], ["Zn", 0.2512, 0.8581, 0.7103], ["Zn", 0.5574, 0.0489, 0.9738], ["Zn", 0.6451, 0.5547, 0.52], ["Zn", 0.9363, 0.5009, 0.8794], ["O", 0.0726, 0.64, 0.1673], ["Zn", 0.1186, 0.2704, 0.2167], ["Zn", 0.8731, 0.5028, 0.3654], ["Zn", 0.6438, 0.2456, 0.2683], ["O", 0.4631, 0.1329, 0.8694], ["Zn", 0.6895, 0.2496, 0.9322], ["N", 0.9833, 0.5194, 0.4801], ["Zn", 0.1311, 0.9299, 0.9213], ["Zn", 0.798, 0.0596, 0.3831], ["Hf", 0.3766, 0.878, 0.1278], ["Zn", 0.9375, 0.708, 0.1796], ["Hf", 0.9342, 0.7849, 0.9028], ["O", 0.8642, 0.7581, 0.0545], ["O", 0.6513, 0.0186, 0.0963], ["O", 0.9832, 0.2463, 0.1332], ["Zn", 0.7792, 0.0307, 0.6339], ["Zn", 0.253, 0.3748, 0.7472], ["O", 0.7417, 0.6371, 0.6058], ["O", 0.5241, 0.1897, 0.38], ["O", 0.7073, 0.8333, 0.1987], ["N", 0.1843, 0.7119, 0.7077], ["Zn", 0.1823, 0.0767, 0.1095], ["Zn", 0.5131, 0.3403, 0.4011], ["Zn", 0.3626, 0.0072, 0.854], ["Hf", 0.596, 0.526, 0.2968], ["O", 0.6448, 0.9722, 0.3928], ["O", 0.5474, 0.5586, 0.9653], ["Zn", 0.5011, 0.3781, 0.0996], ["Zn", 0.006, 0.4531, 0.6192], ["O", 0.4358, 0.5777, 0.2784], ["Zn", 0.1053, 0.1757, 0.3982], ["O", 0.0695, 0.0791, 0.507], ["Zn", 0.9781, 0.0352, 0.24], ["Zn", 0.4252, 0.227, 0.6299], ["Zn", 0.1723, 0.7175, 0.2794], ["Zn", 0.7941, 0.5558, 0.7236], ["O", 0.8861, 0.0035, 0.1163], ["N", 0.1203, 0.1092, 0.2553], ["O", 0.5623, 0.3257, 0.966], ["O", 0.8873, 0.6879, 0.3211], ["Zn", 0.4965, 0.7237, 0.2341], ["Zn", 0.169, 0.6907, 0.0455], ["Hf", 0.2085, 0.4334, 0.9949], ["Zn", 0.6613, 0.4659, 0.9375], ["O", 0.9199, 0.9666, 0.3642], ["O", 0.1404, 0.1303, 0.733], ["O", 0.2962, 0.0143, 0.4491], ["Zn", 0.0122, 0.038, 0.7491], ["Zn", 0.8713, 0.2916, 0.2419], ["Zn", 0.1091, 0.4895, 0.4026], ["O", 0.686, 0.2598, 0.7716], ["Hf", 0.7656, 0.8894, 0.0642], ["O", 0.8095, 0.4516, 0.9824], ["Zn", 0.5844, 0.3679, 0.7416], ["N", 0.5113, 0.477, 0.4703], ["O", 0.0719, 0.7901, 0.978], ["Zn", 0.052, 0.7822, 0.6716], ["Zn", 0.6155, 0.9585, 0.2407], ["O", 0.7306, 0.8904, 0.6772], ["O", 0.3306, 0.001, 0.6915], ["N", 0.4629, 0.7318, 0.08], ["N", 0.4292, 0.3582, 0.7211], ["O", 0.7726, 0.1264, 0.5217], ["Zn", 0.6174, 0.1071, 0.4858], ["N", 0.1629, 0.4309, 0.6361], ["Zn", 0.8382, 0.2711, 0.7308], ["O", 0.3034, 0.0137, 0.1741], ["O", 0.8793, 0.118, 0.7394], ["Zn", 0.4192, 0.2849, 0.8769], ["Zn", 0.9562, 0.6692, 0.475], ["N", 0.2462, 0.5895, 0.956], ["N", 0.2947, 0.2166, 0.5344], ["N", 0.8977, 0.4432, 0.2244], ["Zn", 0.545, 0.8448, 0.4234], ["Zn", 0.2084, 0.3382, 0.525], ["Zn", 0.0343, 0.4857, 0.1686], ["N", 0.4382, 0.7166, 0.7971], ["O", 0.6526, 0.8069, 0.9553], ["O", 0.8944, 0.4225, 0.7291], ["O", 0.6561, 0.0299, 0.8521], ["O", 0.4699, 0.8809, 0.2621], ["O", 0.6521, 0.5089, 0.7812], ["O", 0.6026, 0.7039, 0.3606], ["N", 0.9471, 0.8006, 0.5523], ["Zn", 0.3961, 0.5955, 0.0243], ["O", 0.0392, 0.4284, 0.9677], ["Zn", 0.9717, 0.1183, 0.0294], ["Zn", 0.9158, 0.3278, 0.0145], ["Hf", 0.0378, 0.913, 0.4644], ["N", 0.5251, 0.112, 0.608], ["Zn", 0.7928, 0.5018, 0.1311], ["O", 0.6784, 0.591, 0.1694]]}, "run_times": ["r²SCAN and HSE06 on the channel's crystal in our DFT code (8 atoms): 26 s on 16 vCPUs (Intel Xeon).", "melt, quench and vibrations of the glass with PET-MAD, 6 runs (137 atoms): 4,224 to 4,928 s each on 4 vCPUs (AMD EPYC).", "r²SCAN relaxation of the glass in our DFT code, 6 runs (137 atoms): 368 to 1,154 s each on 16 vCPUs (AMD EPYC, Intel Xeon).", "levels of the glass in our DFT code, once with HSE06 and twice with dielectric-dependent PBE0, 6 runs (137 atoms): 830 to 1,463 s each on 16 vCPUs (AMD EPYC, Intel Xeon).", "melt and quench of the insulator on the channel with PET-MAD, 10 runs (260 atoms): 600 to 1,435 s each on 16 vCPUs (AMD EPYC, Intel Xeon).", "r²SCAN relaxation of the stack in our DFT code, 10 runs (260 atoms): 284 to 438 s each on 16 vCPUs (AMD EPYC, Intel Xeon)."]}